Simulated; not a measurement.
{"formula": "LaSc2Ga4", "space_group": "Immm", "property": "orbital make-up of the electronic states", "method": {"name": "r²SCAN, with Löwdin's projections of the states", "program": "our DFT code", "known_error": "In our tests on 61 crystals, our DFT code and VASP agreed within 0.05 eV on a centre and 1 point on a share nine times in ten, but another choice of orbitals often changes a share by 10 to 60% of itself, and typically moves a centre by 0.1 eV, or by 0.3 for an early metal's d and 0.7 for a metal's p."}, "notes": ["Our DFT code projects the states on free atoms' orbitals, made orthogonal by Löwdin's method, and our own script averages over energy, so counts and shares are approximate.", "A shell's centre is the mean energy of the middle 80% of its filled states, over all its element's atoms, and its marks are the means around their 10% and 90% points. Its count includes its share of the bonds, so a formally empty shell has one too.", "Energies are from the Fermi level, and states are counted down to −12 eV, or −17 for La 5d, Sc 3d, Ga 4s and Ga 4p. A shell may have gaps between its marks, so its centre is a mean and needn't be a level. Weight in a distant band can pull a mark far out, and the centre too.", "Densities of states are of both spins, and are converged to about 5%, except beside narrow peaks and in dips. Those at the Fermi level are averaged over about 0.1 eV, so beside a steep edge they take in its tail.", "The rest of the states lies in shells that aren't named, such as most elements' outer s, or in no orbital, as between the atoms. Most metals' empty p shells aren't projected on, so their neighbours' counts and shares take in part of that weight.", "The d shells of La and Sc are wide enough to take in part of the neighbours' states, so their weight in the filled states and at the Fermi level can be too high.", "The f shell of La is empty in the free atom, so its count is mixed in from other states, and its weight in the filled states and at the Fermi level depends much on the projection."], "structure": {"cell": {"a": 4.088, "b": 4.226, "c": 17.629}, "sites": [["La", "2a", 0, 0, 0], ["Sc", "4j", 0.5, 0, 0.1858], ["Ga", "4i", 0, 0, 0.4274], ["Ga", "4j", 0.5, 0, 0.3455]], "relaxed_in": "r²SCAN", "starting_structure": "a calculated one from the Alexandria database"}, "values": {"filled_shells": {"La 5d": {"electrons_per_atom": 2.1, "centre_eV": -2.03, "lower_mark_eV": -6.9, "upper_mark_eV": -0.4}, "La 4f": {"electrons_per_atom": 0.1, "centre_eV": -1.44, "lower_mark_eV": -4.8, "upper_mark_eV": -0.2}, "Sc 3d": {"electrons_per_atom": 1.7, "centre_eV": -1.3, "lower_mark_eV": -4.9, "upper_mark_eV": -0.2}, "Ga 4s": {"electrons_per_atom": 1.1, "centre_eV": -6.48, "lower_mark_eV": -8.5, "upper_mark_eV": -3.0}, "Ga 4p": {"electrons_per_atom": 2.4, "centre_eV": -2.24, "lower_mark_eV": -6.6, "upper_mark_eV": -0.6}}, "states_at_the_fermi_level_per_eV_per_atom": 0.59, "mean_states_per_eV_per_atom_in_ranges_from_the_fermi_level": {"−1.5 to 0 eV": 0.78, "−0.3 to 0 eV": 0.43, "0 to 0.3 eV": 0.58, "0 to 1.5 eV": 0.53}, "shares_at_the_fermi_level_percent": {"Sc 3d": 53, "Ga 4p": 22, "La 5d": 17, "Ga 4s": 2, "La 4f": 2, "the rest": 4}, "states_at_the_fermi_level_per_eV_per_atom_of_its_element": {"La 5d": 0.72, "La 4f": 0.087, "Sc 3d": 1.08, "Ga 4s": 0.022, "Ga 4p": 0.22}}, "ground_state": {"method": "r²SCAN", "program": "our DFT code", "energy_above_hull_meV_per_atom": 44, "magnetic_order": "none"}, "notes_on_the_results": {"notes": ["Within 1.5 eV of the Fermi level the density of states, per eV and atom and averaged over about 0.1 eV, is highest (1.27) at −0.75 eV. It stays above half of that from −1.48 to −0.43 eV. Within 1.5 eV of the Fermi level it is lowest (0.39) at −0.20 eV."]}, "run_times": {"this_property": ["Our DFT code, r²SCAN single point with density of states (7 atoms, 9×9×9 k-mesh, 17×17×17 k-mesh for the density of states): 35 s on 16 vCPUs (AMD EPYC)."]}}